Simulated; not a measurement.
{"formula": "BaNiSb", "space_group": "P2_13", "property": "relaxed structure and formation energy", "method": {"name": "r²SCAN+rVV10", "program": "dft"}, "notes": ["A learned potential took the relaxation's first steps, and DFT finished it. No distortion of lower symmetry was looked for, except any that an order of spins or orbitals brings, so the crystal may be unstable against one.", "The values with spin–orbit coupling rest on a further run, with no atom moved. All the others leave it out.", "The hull is built from a list of measured and predicted phases of these elements, in the same method. Most of those were relaxed by a learned potential and then loosely by DFT, which in a few left the potential's cell as it was.", "In our tests the cohesive energies of 22 transition metals missed by 0.4 eV per atom on average, and a compound carries its elements' errors in proportion.", "The states at the Fermi level are averaged over about 0.1 eV.", "The formation energy is relative to bcc Ba, ferromagnetic fcc Ni and rhombohedral Sb."], "values": {"formation_energy_eV_per_atom": -0.715, "energy_above_hull_meV_per_atom": 112, "cohesive_energy_eV_per_atom": 4.03, "band_gap_eV": 0.0, "states_at_fermi_level_per_eV_per_atom": 0.47, "unenhanced_sommerfeld_coefficient_mJ_per_K2_per_mol_of_atoms": 1.11, "density_g_per_cm3": 6.51, "volume_Å3_per_atom": 27.03, "magnetic_order": "none", "formation_energy_with_spin_orbit_eV_per_atom": -0.715, "band_gap_with_spin_orbit_eV": 0.0, "states_at_fermi_level_with_spin_orbit_per_eV_per_atom": 0.47, "dimensions_of_bonding": 3, "is_polar": false, "nearest_neighbours_Å": {"Ni–Sb": 2.47, "Ba–Ni": 3.18}, "neighbours": {"Ba": "4 Ni (1 at 3.18 and 3 at 3.53 Å) and 4 Sb at 3.56 Å [3 more Sb at 3.85 Å]", "Ni": "3 Sb at 2.47 Å and 4 Ba (1 at 3.18 and 3 at 3.53 Å)", "Sb": "3 Ni at 2.47 Å and 4 Ba at 3.56 Å [3 more Ba at 3.85 Å]"}, "lowest_mixture_of_other_formulas": [{"formula": "Ba5Sb4", "space_group": "Cmce", "share_of_atoms": 0.5, "formation_energy_eV_per_atom": -1.316, "structure_is_from": "the Materials Project"}, {"formula": "BaNi2Sb2", "space_group": "C2/m", "share_of_atoms": 0.278, "formation_energy_eV_per_atom": -0.608, "structure_is_by_analogy": true}, {"formula": "Ni", "share_of_atoms": 0.222}], "energy_above_that_mixture_meV_per_atom": 112}, "structure": {"cell": {"a": 6.871}, "sites": [["Ba", "4a", 0.1117, 0.1117, 0.1117], ["Ni", "4a", 0.8445, 0.8445, 0.8445], ["Sb", "4a", 0.4106, 0.4106, 0.4106]], "relaxed_in": "r²SCAN+rVV10", "before_relaxation": {"source": "a calculated one from the Alexandria database", "space_group": "P2_13", "cell": {"a": 6.957}, "sites": [["Ba", "4a", 0.1143, 0.1143, 0.1143], ["Ni", "4a", 0.844, 0.844, 0.844], ["Sb", "4a", 0.4113, 0.4113, 0.4113]]}}, "notes_on_the_results": {"notes": ["Another structure of this formula, one built by analogy with a form of BaPtSb, in space group P-6m2, lies 11 meV per atom above the crystal.", "No lower state came from starting with parallel or opposed spins."], "on_the_method": {"known_error": "On compounds with a large volume per atom in our tests, it missed measured formation enthalpies by 0.06 eV per atom and volumes by 1.7% on average. Its competing phases and elements may have used any of our builds. Put on one zero, their energies agreed within 0.13 meV per atom in nine of ten, but about one magnetic run in fifty ended in another state."}}, "run_times": {"relaxation_and_ground_state": ["The learned potential PET-OMat, first guess at the structure, which DFT may not use (12 atoms): 7 s on 4 vCPUs (Intel Xeon).", "r²SCAN+rVV10 single point, 8 runs (12 atoms): from 15 s (5×5×5 k-mesh, light settings) to 43 s (250 k-points) on 4 vCPUs (Intel Xeon), summing to 3.5 min.", "r²SCAN+rVV10 single point, 5 runs (spin-polarised, light settings): from 16 s (24 atoms, 54 k-points) to 47 s (24 atoms, 64 k-points) on 16 vCPUs, summing to 3.1 min.", "r²SCAN+rVV10 relaxation (12 atoms, 128 k-points, 4 steps): 7 s on 16 vCPUs (AMD EPYC).", "r²SCAN+rVV10 single point with band energies (12 atoms, 128 k-points, bands at 58 k-points): 15 s on 16 vCPUs (Intel Xeon).", "r²SCAN+rVV10 single point with density of states (12 atoms, 54 k-points, 432-point k-mesh for the density of states): 6 s on 16 vCPUs (AMD EPYC).", "r²SCAN+rVV10+SOC single point with density of states (12 atoms, 54 k-points, 432-point k-mesh for the density of states): 56 s on 16 vCPUs (Intel Xeon).", "Together these used 87 vCPU-minutes."]}}